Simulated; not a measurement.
{"formula": "Zr3Ni4Sb4", "space_group": "I-42m", "property": "relaxed structure and formation energy", "method": {"name": "r²SCAN", "program": "dft", "known_error": "On compounds other than oxides and halides in our tests, it missed measured formation enthalpies by 0.06 eV per atom and volumes by 1.6% on average. Its competing phases and elements may have used one too. Put on one zero, their energies agreed within 0.13 meV per atom in nine of ten, but about one magnetic run in fifty ended in another state."}, "notes": ["A learned potential took the relaxation's first steps, and DFT finished it. No distortion of lower symmetry was looked for, except any that an order of spins or orbitals brings, so the crystal may be unstable against one.", "The values with spin–orbit coupling rest on a further run, with no atom moved. All the others leave it out.", "The hull is built from a list of measured and predicted phases of these elements, in the same method. Most of those were relaxed by a learned potential and then loosely by DFT, which in a few left the potential's cell as it was.", "In our tests the cohesive energies of 22 transition metals missed by 0.4 eV per atom on average, and a compound carries its elements' errors in proportion.", "A label such as Zr1 counts that element's sites, in the structure's order.", "The formation energy is relative to ω-Zr (lower in r²SCAN than its usual form), ferromagnetic fcc Ni and rhombohedral Sb.", "Our list of phases has no other structure of this formula, so none was compared."], "caution": "Some of these results are doubtful; see the notes after them.", "values": {"formation_energy_eV_per_atom": -0.731, "energy_above_hull_meV_per_atom": 0, "cohesive_energy_eV_per_atom": 4.9, "band_gap_eV": 0.78, "gap_is_direct": false, "least_direct_gap_eV": 1.16, "density_g_per_cm3": 7.47, "volume_Å3_per_atom": 20.11, "magnetic_order": "none", "formation_energy_with_spin_orbit_eV_per_atom": -0.729, "band_gap_with_spin_orbit_eV": 0.77, "least_direct_gap_with_spin_orbit_eV": 1.13, "dimensions_of_bonding": 3, "is_polar": false, "nearest_neighbours_Å": {"Zr–Ni": 2.57, "Ni–Sb": 2.59}, "neighbours": {"Zr1": "4 Ni at 2.57 Å and 6 Sb (4 at 3.04 and 2 at 3.15 Å)", "Zr2": "4 Ni at 2.59 Å and 6 Sb (2 at 3.00 and 4 at 3.04 Å)", "Ni": "3 Zr (1 at 2.57 and 2 at 2.59 Å) and 4 Sb (1 at 2.59, 1 at 2.61 and 2 at 2.65 Å)", "Sb1": "4 Ni at 2.65 Å and 4 Zr (2 at 3.00 and 2 at 3.04 Å)", "Sb2": "4 Ni (2 at 2.59 and 2 at 2.61 Å) and 5 Zr (4 at 3.04 and 1 at 3.15 Å)"}, "lowest_mixture_of_other_formulas": [{"formula": "Zr3Ni3Sb4", "space_group": "I-43d", "share_of_atoms": 0.682, "formation_energy_eV_per_atom": -0.716, "structure_is_from": "the Materials Project"}, {"formula": "Ni2ZrSb", "space_group": "P6_3/mmc", "share_of_atoms": 0.273, "formation_energy_eV_per_atom": -0.586, "structure_is_from": "the Materials Project"}, {"formula": "NiSb", "space_group": "P6_3/mmc", "share_of_atoms": 0.045, "formation_energy_eV_per_atom": -0.255, "structure_is_from": "the Materials Project"}], "energy_above_that_mixture_meV_per_atom": -72}, "structure": {"cell": {"a": 6.071, "c": 12.002}, "sites": [["Zr", "2a", 0, 0, 0], ["Zr", "4d", 0, 0.5, 0.25], ["Ni", "8i", 0.2396, 0.2396, 0.1289], ["Sb", "4c", 0, 0.5, 0], ["Sb", "4e", 0, 0, 0.2629]], "relaxed_in": "r²SCAN", "before_relaxation": {"source": "a calculated one from the Open Quantum Materials Database", "space_group": "I-42m", "cell": {"a": 6.101, "c": 12.075}, "sites": [["Zr", "2a", 0, 0, 0], ["Zr", "4d", 0, 0.5, 0.25], ["Ni", "8i", 0.2407, 0.2407, 0.1286], ["Sb", "4c", 0, 0.5, 0], ["Sb", "4e", 0, 0, 0.2623]]}}, "notes_on_the_results": {"notes": ["The relaxed crystal is itself among the listed phases, one from OQMD.", "No moments survive from a start with parallel spins.", "The band gap is indirect, from the zone-boundary point k = (0.5, 0.5, 0) to a point near k = (0.08, 0, 1). The least direct gap lies at a point near k = (0.34, 0, 1). Here k is in the reciprocal axes of the conventional cell.", "Without spin–orbit coupling, a narrow gap in r²SCAN of a compound of Sb, Te, Hg or Tl can be too wide as well as too narrow."]}, "run_times": {"relaxation_and_ground_state": ["The learned potential PET-OMat, first guess at the structure, which DFT may not use (11 atoms): 8 s on 4 vCPUs (AMD EPYC).", "r²SCAN single point, 4 runs (11 atoms): from 10 s (75 k-points) to 20 s (75 k-points, spin-polarised) on 4 vCPUs (AMD EPYC), summing to 59 s.", "r²SCAN relaxation (11 atoms, 5×5×5 k-mesh, 5 steps): 16 s on 4 vCPUs (AMD EPYC).", "r²SCAN single point with band energies, 3 runs (11 atoms, 5×5×5 k-mesh): from 15 s (bands at 22 k-points) to 24 s (bands at 71 k-points) on 4 vCPUs (AMD EPYC), summing to 56 s.", "r²SCAN+SOC single point with band energies (11 atoms, 75 k-points, bands at 12 k-points): 19 s on 16 vCPUs (AMD EPYC).", "Together these used 14 vCPU-minutes."]}}